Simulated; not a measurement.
{"formula": "C14H18BrNO4S", "space_group": "P2_1", "property": "electric field gradients and quadrupole couplings", "method": {"name": "r²SCAN+rVV10", "program": "dft", "known_error": "In our tests on 74 crystals, 83 quadrupole couplings of various elements lay typically 10% from the measured ones, and within 25% four times in five, though small ones can be far off."}, "notes": ["The gradients are for atoms at rest. Vzz is the tensor's principal value of largest size. A coupling is the size of eQVzz/h, for the isotope's tabulated quadrupole moment Q (Stone, IAEA, INDC(NDS)-0833, 2021). A site's number counts its element's sites in the structure's order.", "Our tests had no ²H, and no ¹⁴N in a molecule. Where water or a CH₃, NH₃ or NH₄ group turns, a measured coupling is an average, and can be far smaller.", "The remaining notes are on the crystal's structure and ground state.", "In a crystal of molecules, the gap in r²SCAN+rVV10 was typically 35 to 45% narrower than by G₀W₀ in our tests."], "caution": "Some of these results are doubtful; see the notes after them.", "structure": {"cell": {"a": 6.459, "b": 14.882, "c": 7.934, "beta": 96.68}, "sites": [["C", "2a", 0.0408, 0, 0.4133], ["C", "2a", 0.0163, 0.4725, 0.8895], ["C", "2a", 0.1108, 0.0013, 0.253], ["C", "2a", 0.0672, 0.755, 0.4518], ["C", "2a", 0.1812, 0.0276, 0.5681], ["C", "2a", 0.1043, 0.7503, 0.6447], ["C", "2a", 0.1627, 0.4714, 0.5725], ["C", "2a", 0.2169, 0.4433, 0.871], ["C", "2a", 0.2651, 0.2462, 0.9646], ["C", "2a", 0.2924, 0.443, 0.7137], ["C", "2a", 0.3226, 0.7758, 0.719], ["C", "2a", 0.3307, 0.6723, 0.9777], ["C", "2a", 0.3579, 0.7676, 0.9122], ["C", "2a", 0.4715, 0.6593, 0.1403], ["H", "2a", 0.0001, 0.7974, 0.7003], ["H", "2a", 0.04, 0.9718, -0.0126], ["H", "2a", 0.0994, 0.2537, 0.5913], ["H", "2a", 0.17, 0.0998, 0.5909], ["H", "2a", 0.065, 0.6835, 0.6889], ["H", "2a", 0.1394, 0.9941, 0.6816], ["H", "2a", 0.1297, 0.8168, 0.4034], ["H", "2a", 0.1394, 0.6984, 0.3936], ["H", "2a", 0.1683, 0.6628, 0.9986], ["H", "2a", 0.2672, 0.0241, 0.2389], ["H", "2a", 0.2179, 0.4695, 0.4488], ["H", "2a", 0.3443, 0.0129, 0.555], ["H", "2a", 0.2431, 0.8115, 0.9611], ["H", "2a", 0.3602, 0.8435, 0.6795], ["H", "2a", 0.3715, 0.6228, 0.8854], ["H", "2a", 0.4493, 0.4198, 0.702], ["H", "2a", 0.4431, 0.7088, 0.2368], ["H", "2a", 0.4624, 0.5921, 0.1922], ["O", "2a", 0.0855, 0.2677, 0.9709], ["O", "2a", 0.275, 0.4224, 0.1989], ["O", "2a", 0.3138, 0.1686, 0.8951], ["O", "2a", 0.4178, 0.9537, 0.9503], ["N", "2a", 0.4331, 0.3018, 0.0185], ["S", "2a", 0.3819, 0.4112, 0.0513], ["Br", "2a", 0.4637, 0.2024, 0.3818]], "relaxed_in": "r²SCAN+rVV10", "starting_structure": "a measured one from the Crystallography Open Database"}, "values": {"sites": {"C1": {"Vzz_1e21_V_per_m2": 3.58, "asymmetry": 0.2}, "C2": {"Vzz_1e21_V_per_m2": 3.4, "asymmetry": 0.25}, "C3": {"Vzz_1e21_V_per_m2": 2.8, "asymmetry": 0.05}, "C4": {"Vzz_1e21_V_per_m2": 0.76, "asymmetry": 0.09}, "C5": {"Vzz_1e21_V_per_m2": 0.74, "asymmetry": 0.33}, "C6": {"Vzz_1e21_V_per_m2": 1.06, "asymmetry": 0.48}, "C7": {"Vzz_1e21_V_per_m2": 2.97, "asymmetry": 0.11}, "C8": {"Vzz_1e21_V_per_m2": -2.19, "asymmetry": 0.49}, "C9": {"Vzz_1e21_V_per_m2": -2.34, "asymmetry": 0.75}, "C10": {"Vzz_1e21_V_per_m2": 2.97, "asymmetry": 0.23}, "C11": {"Vzz_1e21_V_per_m2": 4.82, "asymmetry": 0.16}, "C12": {"Vzz_1e21_V_per_m2": 1.21, "asymmetry": 0.93}, "C13": {"Vzz_1e21_V_per_m2": 3.81, "asymmetry": 0.39}, "C14": {"Vzz_1e21_V_per_m2": 5.05, "asymmetry": 0.17}, "H1": {"Vzz_1e21_V_per_m2": 2.62, "asymmetry": 0.04, "isotope": "2H", "quadrupole_coupling_size_MHz": 0.181, "highest_NQR_line_MHz": 0.138}, "H2": {"Vzz_1e21_V_per_m2": 2.87, "asymmetry": 0.04, "isotope": "2H", "quadrupole_coupling_size_MHz": 0.198, "highest_NQR_line_MHz": 0.151}, "H3": {"Vzz_1e21_V_per_m2": 2.83, "asymmetry": 0.02, "isotope": "2H", "quadrupole_coupling_size_MHz": 0.196, "highest_NQR_line_MHz": 0.148}, "H4": {"Vzz_1e21_V_per_m2": 2.77, "asymmetry": 0.02, "isotope": "2H", "quadrupole_coupling_size_MHz": 0.192, "highest_NQR_line_MHz": 0.145}, "H5": {"Vzz_1e21_V_per_m2": 2.71, "asymmetry": 0.05, "isotope": "2H", "quadrupole_coupling_size_MHz": 0.188, "highest_NQR_line_MHz": 0.143}, "H6": {"Vzz_1e21_V_per_m2": 2.8, "asymmetry": 0.03, "isotope": "2H", "quadrupole_coupling_size_MHz": 0.193, "highest_NQR_line_MHz": 0.146}, "H7": {"Vzz_1e21_V_per_m2": 2.8, "asymmetry": 0.03, "isotope": "2H", "quadrupole_coupling_size_MHz": 0.193, "highest_NQR_line_MHz": 0.146}, "H8": {"Vzz_1e21_V_per_m2": 2.83, "asymmetry": 0.02, "isotope": "2H", "quadrupole_coupling_size_MHz": 0.195, "highest_NQR_line_MHz": 0.147}, "H9": {"Vzz_1e21_V_per_m2": 2.7, "asymmetry": 0.03, "isotope": "2H", "quadrupole_coupling_size_MHz": 0.187, "highest_NQR_line_MHz": 0.141}, "H10": {"Vzz_1e21_V_per_m2": 2.85, "asymmetry": 0.06, "isotope": "2H", "quadrupole_coupling_size_MHz": 0.197, "highest_NQR_line_MHz": 0.15}, "H11": {"Vzz_1e21_V_per_m2": 2.79, "asymmetry": 0.07, "isotope": "2H", "quadrupole_coupling_size_MHz": 0.193, "highest_NQR_line_MHz": 0.148}, "H12": {"Vzz_1e21_V_per_m2": 2.79, "asymmetry": 0.04, "isotope": "2H", "quadrupole_coupling_size_MHz": 0.193, "highest_NQR_line_MHz": 0.147}, "H13": {"Vzz_1e21_V_per_m2": 2.58, "asymmetry": 0.06, "isotope": "2H", "quadrupole_coupling_size_MHz": 0.178, "highest_NQR_line_MHz": 0.136}, "H14": {"Vzz_1e21_V_per_m2": 2.69, "asymmetry": 0.01, "isotope": "2H", "quadrupole_coupling_size_MHz": 0.186, "highest_NQR_line_MHz": 0.14}, "H15": {"Vzz_1e21_V_per_m2": 2.69, "asymmetry": 0.04, "isotope": "2H", "quadrupole_coupling_size_MHz": 0.186, "highest_NQR_line_MHz": 0.141}, "H16": {"Vzz_1e21_V_per_m2": 2.86, "asymmetry": 0.06, "isotope": "2H", "quadrupole_coupling_size_MHz": 0.197, "highest_NQR_line_MHz": 0.151}, "H17": {"Vzz_1e21_V_per_m2": 2.64, "asymmetry": 0.08, "isotope": "2H", "quadrupole_coupling_size_MHz": 0.182, "highest_NQR_line_MHz": 0.14}, "H18": {"Vzz_1e21_V_per_m2": 2.75, "asymmetry": 0.07, "isotope": "2H", "quadrupole_coupling_size_MHz": 0.19, "highest_NQR_line_MHz": 0.146}, "O1": {"Vzz_1e21_V_per_m2": -13.6, "asymmetry": 0.32, "isotope": "17O", "quadrupole_coupling_size_MHz": 8.4, "highest_NQR_line_MHz": 2.47}, "O2": {"Vzz_1e21_V_per_m2": 11.5, "asymmetry": 0.09, "isotope": "17O", "quadrupole_coupling_size_MHz": 7.1, "highest_NQR_line_MHz": 2.13}, "O3": {"Vzz_1e21_V_per_m2": 15.9, "asymmetry": 0.58, "isotope": "17O", "quadrupole_coupling_size_MHz": 9.86, "highest_NQR_line_MHz": 2.8}, "O4": {"Vzz_1e21_V_per_m2": 12.0, "asymmetry": 0.01, "isotope": "17O", "quadrupole_coupling_size_MHz": 7.46, "highest_NQR_line_MHz": 2.24}, "N": {"Vzz_1e21_V_per_m2": -10.8, "asymmetry": 0.15, "isotope": "14N", "quadrupole_coupling_size_MHz": 5.33, "highest_NQR_line_MHz": 4.2}, "S": {"Vzz_1e21_V_per_m2": 6.29, "asymmetry": 0.28, "isotope": "33S", "quadrupole_coupling_size_MHz": 10.6, "highest_NQR_line_MHz": 5.35}, "Br": {"Vzz_1e21_V_per_m2": 67.7, "asymmetry": 0.04, "Vzz_axis": "towards a neighbouring C", "isotope": "79Br", "quadrupole_coupling_size_MHz": 505, "highest_NQR_line_MHz": 253}}}, "ground_state": {"method": "r²SCAN+rVV10", "program": "dft", "energy_above_hull_meV_per_atom": 213, "magnetic_order": "none"}, "notes_on_the_results": {"notes": ["Among the atoms of Br, Vzz lies along 2 different directions.", "By Löwdin's projections, Br's p orbital along the axis of Vzz holds 1.27 electrons, and the two across it 1.96 each on average. These counts move charge from anions to cations, so they compare only between sites with like neighbours, and to about 0.03 electron. In our tests such counts followed large changes of a gradient, but not always those of about 10%.", "Where the asymmetry is near 1, Vzz's sign and axis say little."]}, "run_times": {"this_property": ["r²SCAN+rVV10 single point with electric field gradients (78 atoms, 60 k-points): 56 s on 16 vCPUs (Intel Xeon).", "r²SCAN+rVV10 single point (78 atoms, 60 k-points): 70 s on 16 vCPUs (Intel Xeon).", "Together these used 34 vCPU-minutes."]}}